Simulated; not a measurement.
{"formula": "BaAg5In2", "space_group": "Immm", "property": "plasma frequency and Fermi velocity", "method": {"name": "r²SCAN", "program": "The DFT code and BoltzTraP2 26.3.1", "known_error": "In our tests on 28 metals, its plasma frequencies missed the measured ones by 13% in the median and were mostly too high, most of all in the magnets Fe and FeSn, at 1.7 and 2.6 times the measured."}, "notes": ["BoltzTraP2 interpolated the bands from 1269 irreducible k-points. The sums over the Fermi surface are at 300 K, without spin–orbit coupling. The plasma frequency is Drude's, unscreened. All electrons are taken to have one mean free path λ, which isn't calculated. Correlations that make electrons heavier are left out."], "structure": {"cell": {"a": 4.434, "b": 7.584, "c": 11.34}, "sites": [["Ba", "2a", 0, 0, 0], ["Ag", "2d", 0.5, 0, 0.5], ["Ag", "8l", 0, 0.1825, 0.372], ["In", "4j", 0.5, 0, 0.2525]], "relaxed_in": "r²SCAN", "starting_structure": "a calculated one from the Alexandria database"}, "values": {"plasma_frequency_eV": 4.88, "rms_fermi_velocity_1e5_m_per_s": 7.21, "resistivity_times_mean_free_path_1e-16_ohm_m2": 15.8, "lowest_plasma_frequency_eV": 4.33, "highest_plasma_frequency_eV": 5.45, "resistivity_times_mean_free_path_along_best_axis_1e-16_ohm_m2": 12.9, "resistivity_times_mean_free_path_along_worst_axis_1e-16_ohm_m2": 19.7}, "ground_state": {"method": "r²SCAN", "program": "dft", "energy_above_hull_meV_per_atom": 89, "magnetic_order": "none"}, "notes_on_the_results": {"notes": ["The plasma frequency is 5.45 eV along a, 4.79 along b and 4.33 along c, with a root mean square of 4.88. On their own k-mesh, these sums have 0.42 states per eV and atom at the Fermi level.", "The resistivity times λ is 12.9 × 10⁻¹⁶ Ω m² along a, 16.4 along b and 19.7 along c, with a harmonic mean of 15.8."]}, "run_times": {"this_property": ["r²SCAN single point with band energies (8 atoms, 288 k-points, bands at 77 k-points): 21 s on 4 vCPUs (Intel Xeon).", "r²SCAN single point with band energies, 7 runs (8 atoms, 288 k-points): from 8 s (bands at 188 k-points) to 57 s (bands at 634 k-points) on 16 vCPUs, summing to 2.7 min.", "BoltzTraP2, band interpolation and Boltzmann transport, 4 runs (8 atoms, 6 bands): from 9 s (188 irreducible k-points) to 27 s (1,269 irreducible k-points) on 4 vCPUs (Intel Xeon), summing to 64 s.", "Together these used 49 vCPU-minutes."]}}